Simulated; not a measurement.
{"material": "amorphous Hf₅₅Sc₂₅Al₂₀ oxynitride with 50% N", "nominal_atomic_percent": {"Al": 8.26, "Hf": 22.73, "N": 29.34, "O": 29.34, "Sc": 10.33}, "how_its_cells_were_made": "The learned potential PET-MAD-S 1.6 cooled 6 melts of about 100 atoms (starting temperature 4000 to 4500 K) at 95 to 270 K/ps, with its pressure corrected to DFT's, to 45% of their starting temperature, and then to 300 K in a few ps. VASP, in r²SCAN+rVV10 without spin, then relaxed each glass's atoms and volume at 0 K. Springs kept the hot anions from pairing. So fast a quench leaves more disorder than a real glass has, and the composition may really crystallise or unmix.", "cell": "Number 3 of 6. One cell's values scatter about the glass's.", "atoms_in_the_cell": {"Al": 9, "Hf": 22, "N": 29, "O": 29, "Sc": 10}, "structure": {"method": "A learned potential's quench, last relaxed in r²SCAN+rVV10 by our DFT code.", "cubic_cell_side_angstrom": 10.887, "positions_angstrom": {"Al": [[6.25, 1.82, 5.53], [3.4, 5.65, 8.09], [0.96, 3.11, 3.68], [10.13, 2.82, 1.23], [0.51, 4.86, 7.04], [3.72, 10.62, 5.68], [9.31, 1.22, 4.76], [10.86, 5.9, 4.14], [4.77, 0.47, 7.99]], "Hf": [[4.27, 2.42, 2.66], [9.61, 9.22, 3.73], [6.42, 7.36, 8.47], [1.37, 0.59, 3.09], [3.75, 7.68, 10.73], [2.18, 1.88, 0.12], [2.14, 10.42, 8.78], [7.71, 3.8, 0.56], [8.04, 10.55, 7.42], [8.18, 6.74, 3.15], [10.64, 1.81, 8.95], [2.44, 4.8, 1.64], [0.76, 7.87, 1.48], [6.74, 8.95, 1.16], [0.21, 5.03, 9.85], [7.76, 3.71, 3.89], [3.98, 9.65, 2.7], [6.38, 9.08, 4.6], [5.88, 5.43, 6.13], [5.46, 5.87, 2.55], [7.18, 1.0, 2.31], [0.72, 10.75, 6.14]], "N": [[8.05, 8.53, 7.75], [1.23, 6.06, 0.5], [5.92, 10.34, 2.82], [4.35, 7.08, 8.83], [1.17, 1.14, 7.6], [10.64, 7.45, 3.21], [0.92, 0.43, 10.31], [7.4, 5.73, 7.54], [1.56, 5.75, 8.31], [0.97, 2.63, 1.82], [1.21, 3.16, 9.72], [3.68, 3.25, 0.81], [8.33, 8.01, 4.8], [6.65, 5.46, 4.31], [3.81, 5.83, 6.23], [6.05, 2.3, 3.67], [0.13, 1.64, 4.39], [0.95, 9.22, 7.48], [3.61, 1.35, 9.29], [4.32, 9.13, 4.72], [7.08, 7.82, 10.36], [7.11, 5.28, 1.65], [8.21, 2.48, 5.48], [6.45, 0.29, 8.53], [6.16, 7.73, 2.84], [3.73, 9.95, 7.43], [1.4, 4.9, 3.6], [2.15, 10.55, 4.65], [8.55, 2.74, 2.2]], "O": [[9.32, 5.09, 3.71], [7.07, 3.28, 9.5], [6.08, 3.44, 6.48], [6.84, 10.84, 5.68], [10.15, 3.95, 8.03], [0.17, 10.08, 2.24], [4.74, 9.16, 0.68], [9.67, 4.31, 0.26], [2.62, 8.33, 1.91], [10.57, 8.6, 10.83], [3.98, 6.09, 1.1], [8.67, 0.17, 3.44], [10.0, 6.7, 8.9], [6.3, 2.1, 0.7], [4.05, 4.47, 3.19], [7.81, 10.69, 0.71], [2.7, 2.46, 3.93], [3.99, 4.07, 8.65], [9.63, 10.55, 5.74], [3.21, 0.62, 2.01], [10.63, 5.98, 5.92], [8.56, 8.56, 2.12], [9.55, 1.75, 10.8], [8.78, 1.64, 8.1], [4.59, 1.24, 6.24], [2.23, 8.71, 9.98], [9.15, 10.42, 9.34], [5.86, 7.7, 6.35], [1.68, 3.74, 6.34]], "Sc": [[3.93, 8.01, 6.51], [8.9, 7.0, 6.71], [10.12, 10.57, 0.31], [7.99, 3.5, 7.55], [4.93, 2.9, 10.0], [7.62, 1.1, 9.94], [2.53, 2.77, 7.99], [8.92, 8.34, 9.62], [0.89, 7.69, 8.8], [2.95, 4.47, 4.96]]}}, "density": {"method": "The volume that VASP's r²SCAN+rVV10 gave after the learned potential's quench.", "known_error": "It was 4% from the measured density (root mean square) in 45 oxide glasses and dense films.", "g_per_cm3": 7.06}, "thermal_conductivity": {"method": "Calculated by the harmonic theory of Allen and Feldman, in r²SCAN+rVV10 without spin, by our plane-wave PAW DFT code. That relaxed the cell's atoms again at its volume, to 0.003 eV/Å, and found its force constants by perturbation theory, at 500 eV and Γ. They were interpolated to 4×4×4 wavevectors, with the long-ranged forces of the Born charges. A mode's diffusivity sums its couplings to the others by the heat flux, and we gave that sum's delta function a Gaussian's standard deviation of 1.2 meV, which is four spacings of the lower half of the modes. The modes have Bose–Einstein statistics, and the structure is frozen at every temperature. Anharmonicity, the long free paths of sound waves, any electrons' heat and a film's interfaces are left out.", "known_error": "It usually reads low, and it failed its check on films. For about 55 bulk oxide glasses at room temperature, it gave a median 0.8 of the measured value, and 0.65 to 1.1 for eight in ten. About a quarter of those were measured as diffusivities, which we multiplied by our own heat capacities. For 19 oxide and nitride films the median was 0.8 too, but that range was 0.5 to 1.6, and it predicted the changes between one laboratory's films no better than assuming none. In–Zn and In–Ga–Zn oxides read 0.45 to 0.75, and no oxide of Hf or Zr could be checked. Other temperatures are nearly unchecked, and the cold values can be much lower still, as Si₃N₄'s was at 100 K.", "at_300_k_w_per_m_k": 0.751, "along_x_y_and_z_at_300_k_w_per_m_k": [0.758, 0.781, 0.714], "by_temperature_w_per_m_k": {"100 K": 0.344, "150 K": 0.487, "200 K": 0.601, "250 K": 0.687, "300 K": 0.751, "400 K": 0.833, "500 K": 0.879, "600 K": 0.908}}, "dielectric_response": {"method": "Perturbation theory in r²SCAN+rVV10 by our DFT code, on a shifted 2×2×2 mesh, with the ions' part from the harmonic modes at Γ. One soft mode can dominate that part in a cell.", "known_error": "These weren't themselves checked against measurements. In 356 oxide cells both constants were a median 2% above those of a method in VASP, whose static constant erred by about 25% against measured oxides. That one was 1.6 to 1.8 times too high for five of nine films with much La or Zr, and only 0.4 to 0.6 of the four highest measured constants, those of Nb₂O₅, SrTa₂O₆, LaLuO₃ and a bismuth borate.", "electronic_dielectric_constant": 5.27, "static_dielectric_constant": 20.1, "mean_born_charges_e": {"Al": 2.8, "Hf": 4.64, "N": -3.1, "O": -2.57, "Sc": 3.67}}, "notes_on_the_results": {"remarks": ["1 of the 6 melts showed Bragg peaks at first, and ended amorphous only when cooled again, faster."]}, "run_times": ["r²SCAN+rVV10 relaxation, perturbation theory with a field and Allen–Feldman sums in our DFT code (99 atoms): 749 s on 16 vCPUs (AMD EPYC)."]}